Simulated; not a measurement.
{"step": "Si2H6* → SiH3SiH2* + H*", "covered_by": "(EtCp)*, 5 in the cell, or 3.4 a nm²", "abbreviations": {"EtCp": "ethylcyclopentadienyl, C7H9"}, "face": "CoSi₂(111)", "about": "Part of a network of reactions for the thermal atomic layer deposition of CoSi2 on itself. The slab was cut from the crystal at rev-vdW-DF2's lattice (a = 5.349 Å), and is 10.7 Å thick, with its lowest 50% of atoms held and Si outermost. In rev-vdW-DF2 it had the lowest surface energy of 18 endings of 9 low-index faces that aren't polar, each in its smallest cell, at chemical potentials midway between those of the film's equilibria with its two neighbouring solids. In rev-vdW-DF2's tests of this slab with Cl, CO and an adatom, a finer k-mesh than the energies' moved an energy of adsorption by up to 0.02 eV (1.6%), a wider cell (where the site was the same) by 0.01 eV (1.2%), and more held layers by 0.09 eV (7.5%), where the percentages are of those energies' mean size.", "method": "Plane-wave PAW DFT in our DFT code. rev-vdW-DF2 made the structures and vibrations, from starts that learned potentials proposed, and r²SCAN+rVV10, optB88-vdW and RPBE are single points on those structures. optB88-vdW is close kin to rev-vdW-DF2, so their agreement shows little. RPBE has no dispersion, so it binds large fragments too weakly, to the slab and to each other. A star marks what is adsorbed. Energies are electronic, with no zero-point energy unless they say so. PET-MAD ran with D3 dispersion. The slab is Co48Si96, with its lowest 72 atoms held, in a cell of 1.49 nm² by 32.5 Å, with a dipole correction. Its k-mesh is 2×2 shifted for structures and 3×3 shifted for energies, which are extrapolated from a Gaussian smearing of 0.2 eV. Each energy had a search for lower electronic states. rev-vdW-DF2's also tested for a magnet, and the other methods have spin only where it found one. In a bond or a structure the slab's atoms are marked (s) and the layer's (l), and z is from the slab's highest atom under the layer alone. Atoms count as bonded within 1.22 times the sum of their covalent radii plus 0.1 Å, and hollows of different stacking aren't told apart. Wavenumbers are with the slab held still, so by the reduced mass the stretch of a bond to one of its atoms is too low, by up to about half where that atom is much the lighter. The layer is held still too, so the stretch of a heavy atom's bond to one of its light atoms can be several times too low. The layer's copies are spectators, and whatever the equation names is added to them. Every structure has that same count, which stay whole on the slab but are arranged anew, and its energy is taken against the layer alone, as its own search arranged it, which needn't be the lowest way. What is added can squeeze the spectators into the rest of a small cell, which can cost more than on a wide face at this coverage. Only a metal atom that is added, bare or in a complex, may bond to spectators, and not if one of its ligands is their like. Any other bond to one counts as another species, and so as another step. Whether such a layer would form, or last at a process's temperature, isn't tested here. Each reactant and product is at its lowest found, in a cell of its own with the whole layer. But Si2H6* was sought by landing the free molecule, so a lower form may lie behind a barrier. A path may pass through such a form, and the values still count from the given one.", "the_layer_alone_in_rev-vdW-DF2": {"copies_by_their_bonds": {"C to 1 Co and 1 Si (×2); C to 1 Si": 1, "C to 1 Co and 1 Si; C to 1 Si (×2)": 1, "C to 1 Co; C to 1 Co and 1 Si; C to 1 Si": 1, "C to 1 Co; C to 1 Si (×2)": 1, "C to 1 Si": 1}}, "search": "The learned potential PET-MAD began 18 scans and 40 guesses with the bonds half made, tried tops in 128 further arrangements of the spectators, and refined the lowest. DFT tried 1 of its lowest paths, and a lower one may exist. Moves between sites, of the spectators too, are taken to be faster than the step.", "known_errors": ["Against 15 barriers of small molecules on Ru, Rh, Ir and NiAl, derived from measurements (three are those of functionals that match molecular beams, one of them RPBE), the mean absolute error was 0.41 eV (46% of the mean size) in rev-vdW-DF2, 0.50 (55%) in r²SCAN+rVV10, 0.35 (39%) in optB88-vdW and 0.16 (18%) in RPBE. On average rev-vdW-DF2 put the 7 from the gas 0.56 eV (77%) too low, the 5 splittings on the surface 0.29 eV (31%) too low and the 3 recombinations 0.28 eV (22%) too high. In rev-vdW-DF2, 29 differences between them of over 0.2 eV (0.87 on average) were 58% off, and 86% had the right sign. So rev-vdW-DF2 missed our pass mark (0.2 eV and 25%, with differences under 50% off and 85% right in sign). RPBE met it. Trends between faces are barely tested. No measured case had a halogen, a precursor or a large ligand, or was on Mo or a silicide.", "That check is of clean faces. Among spectators only two values were checked, water's binding among O on Ru and CO's barrier to burning among O on Rh (with 0.44 of a layer, against the measured 0.5), and the mean absolute error was 0.18 eV (20% of the mean size) in rev-vdW-DF2, 0.33 (37%) in r²SCAN+rVV10, 0.18 (21%) in optB88-vdW and 0.27 (30%) in RPBE. These are too few for a pass.", "A lower arrangement may exist. A fragment that is no step's reactant has seldom had such a start.", "Of 161 random states and tops on covered faces, a search twice as long from another seed found one lower by over 0.1 eV for 29 (18%), by 1.12 eV at most, and only a higher one for 25. It found one for 1 of the 2 that had none.", "In 14 random cases with no spin in the narrower cells, VASP's r²SCAN+rVV10 gave the saddles' heights over their two ends within 0.008 eV of this program's on average (1.0% of their mean size), and 0.04 eV at worst."], "outcome": "The top is a saddle that was converged on DFT's forces, with a negative curvature along its mode. DFT relaxations from its two sides gave the structures before and after it. Those could stop at 0.05 eV/Å, so either may be a shelf and no true minimum.", "top_above_the_reactants_eV": {"covered": {"r²SCAN+rVV10": 1.75, "optB88-vdW": 2.58, "RPBE": 2.98}}, "top_above_the_free_molecule_eV": {"covered": {"r²SCAN+rVV10": 1.39, "optB88-vdW": 2.07, "RPBE": 3.24, "signs": "agree"}}, "top_above_the_products_eV": {"covered": {"r²SCAN+rVV10": 2.49, "optB88-vdW": 2.9, "RPBE": 3.17}}, "reaction_energy_eV": {"covered": {"rev-vdW-DF2": -0.46, "r²SCAN+rVV10": -0.74, "optB88-vdW": -0.32, "RPBE": -0.19, "range": "0.55 eV, 129% of their mean size (0.42 eV without RPBE)", "signs": "agree"}, "clean": {"rev-vdW-DF2": -1.43, "r²SCAN+rVV10": -2.02, "optB88-vdW": -1.06, "RPBE": -1.11}}, "rates": {"about": "By transition-state theory, at kT/h over the highest in free energy of the top and the two sides, with no tunnelling, diffusion or count of equivalent paths. Where two fragments meet, a constant is per site, and is to be multiplied by both coverages. The adsorbate's atoms vibrate harmonically on a rigid slab, with imaginary modes and those under 50 cm⁻¹ raised to that, which understates the entropy of what is loosely bound. They leave out the layer's own vibrations and the entropy of its arrangements.", "°C": [200, 300, 400], "forward": {"rev-vdW-DF2_zero_point_change_to_the_top_eV": -0.09, "rev-vdW-DF2_prefactor_over_the_top_at_300_°C_per_s": "2.2e+11", "log10_rate_constant_per_s": {"rev-vdW-DF2": [-11.3, -7.4, -4.6], "r²SCAN+rVV10": [-6.4, -3.3, -1.1], "optB88-vdW": [-15.2, -10.6, -7.3], "RPBE": [-19.5, -14.1, -10.3], "range": [13.1, 10.8, 9.2], "range_without_RPBE": [8.8, 7.3, 6.2]}}, "backward": {"rev-vdW-DF2_zero_point_change_to_the_top_eV": -0.06, "rev-vdW-DF2_prefactor_over_the_top_at_300_°C_per_s": "7.6e+13", "log10_rate_constant_per_s": {"rev-vdW-DF2": [-14.0, -9.0, -5.6], "r²SCAN+rVV10": [-12.0, -7.4, -4.2], "optB88-vdW": [-16.4, -11.0, -7.3], "RPBE": [-19.3, -13.5, -9.3], "range": [7.3, 6.1, 5.1], "range_without_RPBE": [4.4, 3.6, 3.1]}}, "from_the_gas": {"about": "Of an ideal gas that is trapped at every collision, and then either leaves or takes this step, on 15 sites a nm². It assumes a free way to where the path begins, which may be a ready hole in the layer, so the real chance may be orders of magnitude lower.", "collisions_per_site_and_s_at_10_Pa": [10000.0, 9300.0, 8600.0], "log10_chance_per_collision_if_the_way_in_is_free": {"rev-vdW-DF2": [-23.0, -19.6, -17.1], "r²SCAN+rVV10": [-18.2, -15.6, -13.7], "optB88-vdW": [-25.4, -21.5, -18.7], "RPBE": [-37.9, -31.8, -27.5], "range": [19.7, 16.2, 13.8], "range_without_RPBE": [7.2, 5.9, 5.0]}}}, "in_rev-vdW-DF2": {"apart": {"Si2H6*": "it lies clear of the slab", "H*": "H to 1 Co and 1 Si", "SiH3SiH2*": "Si to 1 Co and 2 Si; H to 1 Si"}, "along_the_path": {"before": {"eV_against_the_top_on_the_structures_mesh": -1.14, "parting_Si5–H6_Å": 1.49, "bonded": "it lies clear of the slab"}, "top": {"eV_against_the_top_on_the_structures_mesh": 0.0, "parting_Si5–H6_Å": 1.92, "bonded": "Si to 1 Si; H to 1 Si"}, "after": {"eV_against_the_top_on_the_structures_mesh": -1.05, "parting_Si5–H6_Å": 2.87, "bonded": "Si to 1 Si; H to 1 Co"}}, "at_the_top": {"bonds_to_the_slab_Å": {"Si5–Si(s)": [2.79], "H6–Si(s)": [1.76]}, "own_bonds_Å": {"Si1–H2": 1.5, "Si1–H3": 1.51, "Si1–H4": 1.49, "Si1–Si5": 2.36, "Si5–H7": 1.5, "Si5–H8": 1.5}, "bader_charge_e": -0.29, "bader_charges_e": {"Si1": 1.94, "H2": -0.64, "H3": -0.65, "H4": -0.65, "Si5": 1.38, "H6": -0.4, "H7": -0.64, "H8": -0.63}, "work_function_eV": {"the_layer_alone": 3.71, "with_it": 3.79}, "wavenumbers_cm-1": "1118i 60 89 105 133 161 240 348 404 435 446 644 664 769 818 879 903 920 1162 2082 2123 2143 2148 2172", "to_the_nearest_spectators_Å": ["H7–H(l) 1.81", "H8–H(l) 2.29", "Si5–H(l) 2.40"]}}, "notes": ["Some of the clean face's values are from a cell of another width.", "On the clean face, the Si–H distance is already 2.05 Å in the minimum before the saddle, which is past what counts as a bond. ", "Where a top lies below the reactants or the products, the barrier is only the rise to the higher of those.", "In RPBE the reactant lies above the free molecule at this structure, so barriers and rates from that state mean little there."], "notes_on_the_results": {"doubts": ["SiH3SiH2* on the clean face is 0.34 eV higher in rev-vdW-DF2 in the lowest pose found with no bond past the usual limit."]}, "run_times": ["a search for a fragment's layers with the learned potential PET-MAD (272 atoms): 11,290 s on 16 vCPUs (AMD EPYC).", "anneals by molecular dynamics, and relaxations with a learned potential, and not DFT (224 atoms): 123 s on one shared H100.", "relaxations with a learned potential, and not DFT (224 atoms): 2 s on one shared H100.", "rev-vdW-DF2 relaxation of a slab in our DFT code, 4 runs (224 atoms): 333 to 843 s each on 16 vCPUs (AMD EPYC, Intel Xeon).", "rev-vdW-DF2 single point on a slab in our DFT code, with a search for lower electronic states, 2 runs (224 to 232 atoms): 408 to 541 s each on 32 vCPUs (AMD EPYC, Intel Xeon).", "a search for a fragment's poses with the learned potential PET-MAD (152 atoms): 424 s on 16 vCPUs (AMD EPYC).", "a search for a step's saddles with the learned potential PET-MAD, 2 runs (152 to 232 atoms): 3,228 to 10,105 s each on 16 vCPUs (AMD EPYC, Intel Xeon).", "a search for a fragment's poses among spectators with the learned potential PET-MAD (232 atoms): 1,972 s on 16 vCPUs (Intel Xeon).", "rev-vdW-DF2 search for a saddle and its ends in our DFT code, with the learned potential PET-MAD choosing the steps (232 atoms): 1,277 s on 16 vCPUs (AMD EPYC).", "r²SCAN+rVV10 single point on a slab in our DFT code, with a search for lower electronic states, 2 runs (224 to 232 atoms): 238 to 291 s each on 32 vCPUs (AMD EPYC, Intel Xeon).", "optB88-vdW single point on a slab in our DFT code, with a search for lower electronic states, 2 runs (224 to 232 atoms): 86 to 103 s each on 32 vCPUs (AMD EPYC).", "RPBE single point on a slab in our DFT code, with a search for lower electronic states, 2 runs (224 to 232 atoms): 69 to 72 s each on 32 vCPUs (AMD EPYC, Intel Xeon).", "rev-vdW-DF2 single point on a slab in our DFT code, with a search for lower electronic states (224 atoms): 81 s on 16 vCPUs (Intel Xeon).", "rev-vdW-DF2 force constants of an adsorbate by finite differences in our DFT code, 2 runs (232 atoms): 876 to 1,051 s each on 16 vCPUs (AMD EPYC, Intel Xeon)."]}